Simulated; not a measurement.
{"formula": "Ag2MgSiS4", "space_group": "I-42m", "property": "refractive index and optical absorption", "method": {"name": "r²SCAN by independent particles, moved to HSE06's gap, without excitons, local fields, phonons or spin–orbit coupling", "program": "dft", "known_error": "In our tests on 54 crystals with direct gaps over 1.2 eV, it missed the refractive index measured below the gap by 3% on average, while Abbe numbers were about a quarter too high, and absorption near the edge was often only half the measured."}, "notes": ["The onsets share the error of HSE06's gap. In our tests on 80 compounds of Cu or Ag, HSE06 missed the measured gap by 0.35 eV on average, and was usually too narrow.", "The remaining notes are on the crystal's structure and ground state.", "r²SCAN puts Cu's and Ag's filled d levels too high, so such a compound's gap is typically 0.6 to 1.1 eV too narrow, and can close."], "values": {"refractive_index_at_long_wavelengths": 2.28, "electronic_permittivity": 5.19, "refractive_index_at_589_nm": 2.38, "refractive_index_at_589_nm_by_polarisation": {"across c": 2.35, "along c": 2.46}, "birefringence_at_long_wavelengths": 0.103, "birefringence_at_589_nm": 0.117, "abbe_number": null, "onset_of_direct_absorption_at_1_per_μm_eV": 2.79, "onset_above_band_gap_eV": 0.15, "onset_of_direct_absorption_at_10_per_μm_eV": 4.17, "direct_absorption_at_589_nm_per_μm": 0, "efficiency_of_an_ideal_solar_cell_0.5_μm_thick_by_direct_absorption_percent": 6.5}, "structure": {"cell": {"a": 5.467, "c": 11.603}, "sites": [["Ag", "4d", 0, 0.5, 0.25], ["Mg", "2a", 0, 0, 0], ["Si", "2b", 0, 0, 0.5], ["S", "8i", 0.2238, 0.2238, 0.3916]], "relaxed_in": "r²SCAN", "starting_structure": "a calculated one, made by putting other elements into a structure from the Materials Project or the Crystallography Open Database and relaxing it with the learned potential PET-OMat"}, "ground_state": {"method": "r²SCAN", "program": "dft", "energy_above_hull_meV_per_atom": 29, "magnetic_order": "none"}, "notes_on_the_results": {"notes": ["Every transition is moved up by 0.66 eV, which makes the least direct gap 2.73 eV, as in HSE06. The band gap in HSE06 is 2.64 eV, and without phonons nothing is absorbed between the two.", "The transition across r²SCAN's least direct gap, at Γ, is allowed: its Kane energy 2|p|²/m is 2.80 eV, as a mean over polarisations (4.2 across c and 0.00 along c). That is summed over the 2 transitions within about 0.03 eV of the lowest.", "Some polarisation reaches 1 per μm at 2.76 eV, and at 3.31 eV all of them do, a spread of 0.55 eV. By axis, it is first reached at 2.76 eV across c and 3.31 eV along c.", "Up to 10 eV, the mean ε₂, smoothed, has peaks of 6.4 at 5.2 eV, 6.7 at 5.8 eV, 6.8 at 6.9 eV and 7.7 at 8.1 eV.", "The mean index rises by 0.0975 from 656 to 486 nm, for an Abbe number of 14.2, which doesn't count, since the crystal absorbs at or near those wavelengths.", "Sunlight (AM1.5G) offers 4.7 mA/cm² above the band gap of 2.64 eV, of which a film 500 nm thick on a mirror, with no reflection at its front, absorbs 3.0 by direct transitions. With only the radiative loss of a perfect absorber with that gap, a film's efficiency would be 6.5%."]}, "run_times": {"this_property": ["HSE06 single point with band energies (8 atoms, 75 k-points, bands at 2 k-points): 17 s on 16 vCPUs (AMD EPYC).", "r²SCAN single point with independent-particle optics, 2 runs (8 atoms, 5×5×5 k-mesh): 11 s (1 k-point for the optics, 14 empty bands) and 64 s (34 empty bands) on 4 vCPUs (AMD EPYC).", "Together these used 9.5 vCPU-minutes."]}}